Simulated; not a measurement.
{"formula": "Sc2HfZrN4", "space_group": "P2/m", "property": "Bader charges", "method": {"name": "r²SCAN, with Bader's analysis of the density", "program": "our DFT code", "known_error": "In our tests on over 100 crystals, our DFT code's and VASP's mean charges of an element differed by 0.01 e in the median, and by about 0.3 e at most, in perchlorates, where our DFT code's match a calculation with all the electrons."}, "notes": ["A Bader charge is not an oxidation state: in a salt it's usually smaller, and in an alloy it also counts how the atoms share the space.", "Our own script averages the atoms' charges, and gives any maximum of the density on a bond between two like atoms of a non-metal or metalloid to those atoms.", "Electrons between the atoms, as in an electride, count as an atom's unless the density has a maximum there.", "The values leave out spin–orbit coupling."], "structure": {"cell": {"a": 5.545, "b": 3.199, "c": 5.543, "beta": 109.47}, "sites": [["Sc", "1a", 0, 0, 0], ["Sc", "1e", 0.5, 0.5, 0], ["Hf", "1f", 0, 0.5, 0.5], ["Zr", "1g", 0.5, 0, 0.5], ["N", "2m", 0.2457, 0, 0.7465], ["N", "2n", 0.2471, 0.5, 0.2513]], "relaxed_in": "r²SCAN", "starting_structure": "a calculated one from the Alexandria database"}, "values": {"mean_charges_e": {"Sc": 1.79, "Hf": 2.17, "Zr": 2.07, "N": -1.95}, "mean_basin_volumes_Å3": {"Sc": 8.9, "Hf": 10.9, "Zr": 11.1, "N": 13.2}}, "ground_state": {"method": "r²SCAN", "program": "our DFT code", "energy_above_hull_meV_per_atom": 10, "magnetic_order": "none"}, "run_times": {"this_property": ["Our DFT code, r²SCAN single point with Bader charges (8 atoms, 972 k-points): 11 s on 16 vCPUs (AMD EPYC)."]}}